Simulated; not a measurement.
{"formula": "Bi2NiMnO6", "space_group": "C2/c", "property": "lattice thermal conductivity", "of": {"temperature_K": 300}, "method": {"name": "the phonons' Boltzmann equation with three-phonon, four-phonon and isotope scattering but none by spins, and wave-like tunnelling between branches, on forces from r²SCAN+U", "program": "The DFT code, phono3py 4.13 and FourPhonon 1.3, with our own scripts for the force constants", "known_error": "In our test of r²SCAN near 300 K on 44 crystals that are bonded in three dimensions, it lay typically 13% above single crystals' measured values and 50% above polycrystals', and one in ten was off by a factor of 2. None of those was a metal or a magnet, or held hydrogen."}, "notes": ["The crystal is taken as perfectly ordered, and any mixing of its elements on one kind of site, as in a solid solution, would usually lower the conductivity, and greatly if their masses differ widely.", "The conductivity is a mean over directions, for the perfect lattice as it is at 0 K, whether or not that survives to this temperature.", "The force constants were fitted to the forces in 70 randomly displaced supercells, with Born charges found by perturbation theory with PBEsol+U, on the crystal as relaxed in that, with a U of 3.9 eV on Mn and 6.2 eV on Ni.", "The forces are those of the ferromagnetic state that was calculated, at 0 K. Heat that the spins carry is left out, and so is their scattering of phonons. That scattering would lower the lattice's part, above all where the spins are disordered. In our test at 300 K, MnF₂, MnO and MnTe, and NiO and Fe₂O₃ with a U, came out at 0.7 to 1.4 times their measured conductivities, but Cr₂O₃ at 3.4 times.", "The strongest bonds set the cubic forces' share, which says little of a loosely held atom.", "The carriers' medians are weighted by the heat that each mode carries, and that of the free path needn't be the product of the other two. These medians follow whichever modes still carry the heat, so more scattering can raise them.", "Branches are counted from the lowest at each wavevector.", "The phonons' mesh has 350 wavevectors, and a listed mode's share of the heat is that of all its equivalent wavevectors together. The modes nearest Γ also stand for the longer waves that the mesh misses, so their shares, and those of the lowest frequencies, depend on the mesh.", "Tunnelling between branches is in the conductivity, and is left out of the shares of the heat and of the medians.", "The grains' walls are taken to scatter every phonon. The values by axis within one grain have the bulk crystal's tunnelling.", "The heat capacity and the diffusivity too are the vibrations' alone.", "Wavevectors q are in the reciprocal axes of the conventional cell.", "The vibrations are calculated without spin–orbit coupling, which can shift them with such heavy atoms.", "The remaining notes are on the crystal's structure and ground state.", "In our tests on oxides, the gap in r²SCAN with a U missed measured ones by 0.5 eV on average, and was about as often too wide as too narrow.", "r²SCAN+U can choose the wrong magnetic order, or give one to a crystal that really has none."], "caution": "The crystal's structure or ground state is in some doubt; see the notes after the results.", "values": {"conductivity_W_per_m_K": 2.5, "conductivity_by_axis_W_per_m_K": {"a": 2.6, "b": 2.5, "c": 2.5}, "isotopically_pure_conductivity_W_per_m_K": 2.5, "conductivity_in_100_nm_grains_W_per_m_K": 1.9, "conductivity_by_axis_within_one_100_nm_grain_W_per_m_K": {"a": 1.9, "b": 2.0, "c": 1.9}, "frequency_below_which_heat_is_carried_in_100_nm_grains_cm-1": {"50%": 59, "90%": 232}, "percent_of_heat_by_the_lowest_three_branches_in_100_nm_grains": 53, "lattice_thermal_diffusivity_mm2_per_s": 0.89, "isochoric_heat_capacity_MJ_per_m3_K": 2.84, "heat_carriers": {"median_free_path_nm": 23, "median_speed_km_per_s": 2.4, "median_lifetime_ps": 11, "percent_of_heat_capacity_that_carries_half_the_heat": 0.48}, "frequency_below_which_heat_is_carried_cm-1": {"50%": 43, "90%": 203}, "percent_of_heat_by_frequency_cm-1": {"0 to 50": 56, "50 to 100": 19, "100 to 150": 8, "150 to 200": 6, "200 to 250": 4, "250 to 300": 2, "over 300": 5}, "percent_of_heat_by_branch": {"1": 18, "2": 28, "3": 19, "4": 3, "5": 2, "6": 2, "7 to 60": 28}, "modes_that_carry_the_most_heat": [{"branch": 3, "at": "q = (1/5, 0, 0)", "equivalent_wavevectors": 2, "frequency_cm-1": 37, "speed_km_per_s": 4.7, "lifetime_ps": 31, "percent_of_heat": 5.4}, {"branch": 3, "at": "q = (0, 0, 1/5)", "equivalent_wavevectors": 2, "frequency_cm-1": 38, "speed_km_per_s": 4.9, "lifetime_ps": 25, "percent_of_heat": 4.8}, {"branch": 2, "at": "q = (1/5, 0, −1/5)", "equivalent_wavevectors": 2, "frequency_cm-1": 25, "speed_km_per_s": 2.7, "lifetime_ps": 61, "percent_of_heat": 3.7}, {"branch": 2, "at": "q = (1/5, 0, 0)", "equivalent_wavevectors": 2, "frequency_cm-1": 20, "speed_km_per_s": 2.6, "lifetime_ps": 50, "percent_of_heat": 2.7}, {"branch": 2, "at": "q = (0, 1/7, 0)", "equivalent_wavevectors": 2, "frequency_cm-1": 25, "speed_km_per_s": 2.7, "lifetime_ps": 34, "percent_of_heat": 2.6}, {"branch": 1, "at": "q = (1/5, 0, −1/5)", "equivalent_wavevectors": 2, "frequency_cm-1": 24, "speed_km_per_s": 2.6, "lifetime_ps": 44, "percent_of_heat": 2.5}, {"branch": 1, "at": "q = (0, 1/7, 0)", "equivalent_wavevectors": 2, "frequency_cm-1": 23, "speed_km_per_s": 2.6, "lifetime_ps": 33, "percent_of_heat": 2.4}, {"branch": 2, "at": "q = (0, 0, 1/5)", "equivalent_wavevectors": 2, "frequency_cm-1": 21, "speed_km_per_s": 2.8, "lifetime_ps": 37, "percent_of_heat": 2.2}], "heat_capacity_weighted_anharmonic_linewidth_percent_of_frequency": 3.4, "cubic_forces_at_classical_thermal_displacements_percent_of_harmonic": 15, "four_phonon_percent_of_heat_carrying_phonons_scattering": 14, "tunnelling_percent_of_conductivity": 19}, "structure": {"cell": {"a": 9.479, "b": 5.432, "c": 9.583, "beta": 107.8}, "sites": [["Bi", "8f", 0.1324, 0.2206, 0.6248], ["Ni", "4e", 0, 0.2379, 0.25], ["Mn", "4c", 0.25, 0.25, 0], ["O", "8f", 0.0912, 0.1938, 0.0819], ["O", "8f", 0.1512, 0.0382, 0.8426], ["O", "8f", 0.1604, 0.4648, 0.3862]], "relaxed_in": "r²SCAN+U (U = 2.4 eV on Ni and 1.7 eV on Mn)", "starting_structure": "a calculated one from the Materials Project"}, "ground_state": {"method": "r²SCAN+U", "program": "dft", "energy_above_hull_meV_per_atom": 15, "magnetic_order": "ferromagnetic"}, "notes_on_the_results": {"notes": ["The conductivity would be 15% higher without four-phonon scattering, and 1% lower in the relaxation-time approximation.", "Our own correction for the longest sound waves, which phono3py's mesh samples poorly, gives 15% of the conductivity.", "Tunnelling isn't calculated again for the mean values without four-phonon scattering, with one isotope of each element and in grains, but is held at 0.47 W/(m K).", "By the fitted force constants, the lowest optical mode at Γ is 63 cm⁻¹, with 85% of its kinetic energy on Bi; and the lowest mode of the waves that double the cell, at q = (0, 0, 1/2), is 43 cm⁻¹, with 82% of its kinetic energy on Bi.", "A separate calculation of its harmonic spectrum, by frozen waves, found no imaginary mode at its own wavevectors.", "The remaining notes are on the crystal's structure and ground state.", "The crystal's relaxation began in space group C2 with 20 atoms in the primitive cell, and ended within 0.03 Å of the higher symmetry of space group C2/c.", "The gap depends on the magnetic order: on the k-points of the final runs in r²SCAN+U, an order with opposed spins at +13.3 meV per Ni or Mn atom has a gap about 0.3 eV wider than the given order's."]}, "run_times": {"this_property": ["Drawing of randomly displaced supercells: 2 s on 4 vCPUs (AMD EPYC).", "r²SCAN+U single point, 74 runs (spin-polarised): from 27 s (60 atoms, 2×2×2 k-mesh) to 3.6 min (100 atoms, 18 k-points) on 16 vCPUs (AMD EPYC), summing to 88 min.", "PBEsol+U single point (20 atoms, 48 k-points, spin-polarised): 29 s on 4 vCPUs (AMD EPYC).", "PBEsol+U single point (20 atoms, 192 k-points, spin-polarised): 16 s on 16 vCPUs (AMD EPYC).", "PBEsol+U relaxation (20 atoms, 48 k-points, spin-polarised, 9 steps): 34 s on 16 vCPUs (AMD EPYC).", "PBEsol+U single point with band energies, 2 runs (20 atoms, 192 k-points, spin-polarised): 20 s (bands at 29 k-points) and 34 s (bands at 162 k-points) on 16 vCPUs (AMD EPYC).", "PBEsol+U DFPT permittivity and Born charges with their ground state (20 atoms, 96 k-points, 640-point k-mesh for the field's response in a reduced basis, spin-polarised): 13 min on 32 vCPUs (AMD EPYC).", "phono3py and FourPhonon, phonon Boltzmann transport with three-phonon scattering and randomly sampled four-phonon processes, after a fit of force constants to given forces (20 atoms, 350 three-phonon q-points): 5.5 min on 16 vCPUs (Intel Xeon).", "Together these used 33 vCPU-hours."]}}